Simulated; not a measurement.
{"formula": "Li3NdEr2Se6", "space_group": "C2/m", "property": "band gap", "method": {"name": "HSE06, without phonons or spin–orbit coupling", "program": "our DFT code", "known_error": "In our tests on six semiconductors with 4f electrons in the core, HSE06's gap was narrower than the measured one, mostly an edge of absorption, by 0.35 eV on average and by up to 0.6."}, "notes": ["Real 4f levels can lie within the gap, and absorb light below it.", "Coordinates of k are in the reciprocal axes of the conventional cell.", "The remaining notes are on the crystal's structure and ground state.", "Nd and Er are calculated as trivalent, with their 4f electrons held in the core, so those moments and levels are left out. Their PAW files are pslibrary's, regenerated with an added f projector that was set by agreement with VASP."], "structure": {"cell": {"a": 7.066, "b": 12.247, "c": 6.91, "beta": 109.89}, "sites": [["Li", "2a", 0, 0, 0], ["Li", "4g", 0, 0.3305, 0], ["Nd", "2d", 0, 0.5, 0.5], ["Er", "4h", 0, 0.1666, 0.5], ["Se", "4i", 0.2398, 0, 0.7533], ["Se", "8j", 0.2442, 0.1722, 0.2486]], "relaxed_in": "r²SCAN", "starting_structure": "a calculated one from the Alexandria database"}, "values": {"band_gap_eV": 2.32, "gap_type": "indirect", "valence_top_at": "Γ", "conduction_bottom_at": "zone-boundary point k = (0, 1, 0)", "least_direct_gap_eV": 2.89, "least_direct_gap_at": "zone-boundary point k = (0.5, 0.5, −0.5)"}, "ground_state": {"method": "r²SCAN", "program": "our DFT code", "energy_above_hull_meV_per_atom": 4, "band_gap_eV": 1.93, "magnetic_order_without_4f_moments": "none"}, "run_times": {"this_property": ["Our DFT code, HSE06 single point with band energies (12 atoms, 36 k-points, bands at 3 k-points): 1.9 min on 16 vCPUs (Intel Xeon)."]}}